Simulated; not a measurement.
{"formula": "RbRu(NH3)6(ClO4)2Cl2", "space_group": "R-3", "property": "electric field gradients and quadrupole couplings", "method": {"name": "r²SCAN+rVV10", "program": "dft", "known_error": "In our tests on 74 crystals, none a known magnet or with a U, 83 quadrupole couplings lay typically 10% from the measured ones, but small ones can be far off, and in four salts with nearly degenerate d orbitals Fe's Mössbauer splittings were mostly 1.6 to 3 times too large."}, "notes": ["The gradients are for atoms at rest. Vzz is the tensor's principal value of largest size. A coupling is the size of eQVzz/h, for the isotope's tabulated quadrupole moment Q (Stone, IAEA, INDC(NDS)-0833, 2021). A site's number counts its element's sites in the structure's order.", "The gradients are those of the magnetic state, whose order, uneven filling of the orbitals or slight distortion can give a site a gradient or an asymmetry that the structure's symmetry forbids. Where it makes a site's atoms differ, the largest is given. An NQR line leaves out the hyperfine field of that order, which would split it.", "Our tests had no ²H, and no ¹⁴N in a molecule. Where water or a CH₃, NH₃ or NH₄ group turns, a measured coupling is an average, and can be far smaller.", "The remaining notes are on the crystal's structure and ground state.", "Without a U, the gap in r²SCAN+rVV10 of a compound with moments on an open d shell can be several times too narrow.", "r²SCAN+rVV10 can choose the wrong magnetic order, or give one to a crystal that really has none."], "caution": "The crystal's structure or ground state is in some doubt; see the notes after the results.", "values": {"sites": {"Rb": {"Vzz_1e21_V_per_m2": 1.94, "asymmetry": 0.0, "isotope": "87Rb", "quadrupole_coupling_size_MHz": 6.26, "highest_NQR_line_MHz": 3.13}, "Ru": {"Vzz_1e21_V_per_m2": 22.9, "asymmetry": 0.0, "isotope": "101Ru", "quadrupole_coupling_size_MHz": 255, "highest_NQR_line_MHz": 76.5}, "O1": {"Vzz_1e21_V_per_m2": 19.6, "asymmetry": 0.0, "isotope": "17O", "quadrupole_coupling_size_MHz": 12.1, "highest_NQR_line_MHz": 3.63}, "O2": {"Vzz_1e21_V_per_m2": 19.7, "asymmetry": 0.01, "isotope": "17O", "quadrupole_coupling_size_MHz": 12.2, "highest_NQR_line_MHz": 3.67}, "N": {"Vzz_1e21_V_per_m2": -3.56, "asymmetry": 0.05, "isotope": "14N", "quadrupole_coupling_size_MHz": 1.76, "highest_NQR_line_MHz": 1.34}, "H1": {"Vzz_1e21_V_per_m2": 3.22, "asymmetry": 0.06, "isotope": "2H", "quadrupole_coupling_size_MHz": 0.223, "highest_NQR_line_MHz": 0.17}, "H2": {"Vzz_1e21_V_per_m2": 3.38, "asymmetry": 0.05, "isotope": "2H", "quadrupole_coupling_size_MHz": 0.234, "highest_NQR_line_MHz": 0.178}, "H3": {"Vzz_1e21_V_per_m2": 3.22, "asymmetry": 0.05, "isotope": "2H", "quadrupole_coupling_size_MHz": 0.222, "highest_NQR_line_MHz": 0.169}, "Cl1": {"Vzz_1e21_V_per_m2": 0.85, "asymmetry": 0.0, "Vzz_axis": "along c", "isotope": "35Cl", "quadrupole_coupling_size_MHz": 1.69, "highest_NQR_line_MHz": 0.844}, "Cl2": {"Vzz_1e21_V_per_m2": -0.127, "asymmetry": 0.0, "Vzz_axis": "along c (towards a neighbouring O)", "isotope": "35Cl", "quadrupole_coupling_size_MHz": 0.251, "highest_NQR_line_MHz": 0.126}}}, "structure": {"cell": {"a": 7.05, "c": 27.145}, "sites": [["Rb", "3a", 0, 0, 0], ["Ru", "3b", 0, 0, 0.5], ["O", "6c", 0, 0, 0.3681], ["O", "18f", 0.0853, 0.2216, 0.7034], ["N", "18f", 0.0479, 0.5499, 0.1234], ["H", "18f", -0.0065, 0.683, 0.4447], ["H", "18f", 0.0431, 0.4632, 0.0929], ["H", "18f", 0.0855, 0.5502, 0.8554], ["Cl", "6c", 0, 0, 0.1226], ["Cl", "6c", 0, 0, 0.3148]], "relaxed_in": "r²SCAN+rVV10", "starting_structure": "a measured one from the Crystallography Open Database"}, "ground_state": {"method": "r²SCAN+rVV10", "program": "dft", "energy_above_hull_meV_per_atom": 399, "magnetic_order": "ferromagnetic", "kind_of_order_is_decided_in_this_method": false}, "notes_on_the_results": {"notes": ["By Löwdin's projections, Cl1's p orbital along the axis of Vzz holds 1.89 electrons, and the two across it 1.90 each on average; Cl2's p orbital along the axis of Vzz holds 1.00 electrons, and the two across it 1.01 each on average. These counts move charge from anions to cations, so they compare only between sites with like neighbours, and to about 0.03 electron. In our tests an imbalance of under 0.2 electron followed the gradient poorly.", "The remaining notes are on the crystal's structure and ground state.", "The magnetic order is undecided, since the lowest states are too close to rank with confidence.", "The ground state leaves out spin–orbit coupling, which is strong on Ru, and can change or remove the moments, and with them the order and any gap."]}, "run_times": {"this_property": ["r²SCAN+rVV10 single point with electric field gradients (38 atoms, 128 k-points, spin-polarised): 38 s on 16 vCPUs (AMD EPYC).", "r²SCAN+rVV10 single point (38 atoms, 128 k-points, spin-polarised): 45 s on 16 vCPUs (AMD EPYC).", "Together these used 22 vCPU-minutes."]}}